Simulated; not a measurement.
{"material": "amorphous Ta₂O₅", "defect": "O vacancy", "method": "These results are calculated by density functional theory, in the hybrid HSE06 unless a key names another functional. The film is modelled by 6 periodic cells, with no surface, which were chosen from 8 for a low energy and a wide gap. First the learned potential PET-MAD-S 1.6 quenched them from the melt at about 70 K/ps, with springs to keep hot anions from pairing. r²SCAN then aged each by keeping whichever of over 100 local disturbances lowered it, and r²SCAN+rVV10 relaxed it to zero stress. Plain r²SCAN then relaxed its atoms once more. Each site is a random O atom of a cell. The film only relaxes about the defect, and isn't melted or annealed with it. The search can move the defect by a bond or more, and to another place at each charge. Our plane-wave PAW DFT code relaxed each charge at fixed volume and spin, first in r²SCAN (500 eV) from distorted starts and from the neighbouring charges' structures, and then in HSE06 (450 eV) from the best of those, at Γ. Spin–orbit coupling and zero-point motion are left out. Charged cells have Kumagai and Oba's correction, and vertical levels that of Gake et al., both in our own code, with the film's dielectric constants from perturbation theory in r²SCAN, at Γ in one to three of its cells.", "known_error": "In our tests, mostly on vacancies, H and main-group guests in oxides and nitrides, a site's thermodynamic level in HSE06 moved by 0.05 eV in VASP at the same structures (root mean square), by 0.2 in a cell four times as large, and by 0.2 with 60% more starts, which moved a mean of six sites by 0.1. Most hardly moved, and a few by 1 eV or more. Those starts moved HSE06's vertical levels by 0.4 eV, and formation energies in both HSE06 and r²SCAN by 0.2, apart from two sites in Si₃N₄. Where we compared them, HSE06's gaps of such cells lay from about 1.5 eV under measured ones (SiO₂ and AlN) to about 1 over (Nb₂O₅), so whether a level near an edge is in a real film's gap isn't settled.", "check_against_measurements": "In HSE06, eleven vertical levels in amorphous oxides were 0.9 eV from measured absorption, photoemission and detrapping energies (root mean square), which misses our bar of 0.6, though an absorption also has the attraction that these leave out. The error in a change was 1.2 eV, against 2.1 for predicting none. HSE06's thermodynamic levels in two silicate glasses failed against redox potentials in melts: under 80% of pairs were in order, and changes were worse than predicting none. A melt compensates each charge and these cells don't, and the errors follow the defect's charge, by about 1 eV for each unit.", "definitions": "A level is the Fermi level at which two relaxed charges are equal in energy, whatever barrier lies between them. A vertical level keeps the atoms of its first charge, and has no attraction between electron and hole. Each method's edges are its own highest filled and lowest empty levels of the same cell with nothing added. They can be tail states, and they and the film's own traps can lie on the miscoordinated atoms that a fast quench leaves. U is the level at which a charge gains an electron less that at which it loses one. It is given only at sites where every carrier is on or beside the defect, so its mean needn't be the difference of the mean levels. A carrier counts as spread if under about half of it lies in a sphere of 15 atoms' volume. So small a cell can't hold a shallow, hydrogen-like state. A state with no unpaired electron is spin-restricted. Each method has its own state of each charge, which is the lowest that it found, except that one with a spread carrier has to be 0.7 eV lower to count, and one with a carrier trapped elsewhere 0.5 eV. Charges that weren't tried can be lower, as the film itself can trap further carriers. A bond is any contact within 0.45 Å of the covalent radii's sum that no third atom bridges at over 80°. Formation energies have the Fermi level at the method's own valence edge, and exchange atoms with O₂ molecules. They leave out what the glass itself gained, where undoing the defect shows a gain. That as first relaxed is of the vacancy where it was made, with no search. An atom's spin or share is that in its Voronoi cell.", "charges_tried": ["+2", "+1", "0", "−1", "−2"], "site": "2 of 12", "place_angstrom": [5.35, 1.66, 7.69], "bonds_of_the_O_that_was_there_in_r2scan": "Ta at 1.90, Ta at 2.09, Ta at 2.57 Å", "the_host_cells_atoms_by_number_of_bonds_in_r2scan": {"O": {"2": 39, "3": 36}, "Ta": {"5": 3, "6": 19, "7": 7, "8": 1}}, "structure_before_relaxing_made_from_the_r2scan_host": {"lattice_angstrom": [[10.972, 0.326, 0.178], [0.326, 10.692, 0.306], [0.178, 0.302, 11.403]], "positions_angstrom": {"O1": [9.12, 1.11, 5.41], "O2": [6.64, 9.66, 9.04], "O3": [6.94, 6.23, 7.43], "O4": [2.41, 11.3, 6.2], "O5": [-0.69, 6.85, 5.86], "O6": [0.71, 10.57, 8.87], "O7": [4.7, 2.61, 10.35], "O8": [5.0, 7.22, 8.99], "O9": [5.05, 10.96, 4.93], "O10": [4.13, 5.21, 5.41], "O11": [1.78, 2.2, 9.85], "O12": [7.24, 2.14, 0.61], "O13": [6.12, 8.64, 3.87], "O14": [2.3, 6.56, 7.61], "O15": [3.1, 6.68, 10.69], "O16": [1.21, -0.17, 0.06], "O17": [9.2, 5.9, 4.28], "O18": [11.85, 8.94, 10.78], "O19": [10.72, 2.73, 11.84], "O20": [6.11, 3.66, 3.48], "O21": [3.36, 7.73, 4.37], "O22": [10.75, 1.38, 3.61], "O23": [0.74, 7.41, 3.54], "O24": [1.09, 4.45, 0.43], "O25": [10.9, 8.22, 8.24], "O26": [6.83, 5.93, 4.72], "O27": [7.34, 10.65, 6.46], "O28": [9.76, 2.86, 9.66], "O29": [2.49, 4.42, 9.53], "O30": [5.36, 8.13, 11.57], "O31": [5.08, 6.54, 2.51], "O32": [4.83, 9.87, 7.11], "O33": [9.37, 0.71, 1.64], "O34": [8.5, 4.32, 6.14], "O35": [7.92, 8.31, 6.05], "O36": [9.06, 9.84, 4.25], "O37": [0.17, 4.16, 8.31], "O38": [1.68, 2.04, 1.8], "O39": [10.62, 2.53, 6.91], "O40": [9.73, 5.13, 11.0], "O41": [7.64, 4.14, 8.94], "O42": [5.32, 7.67, 6.09], "O43": [-1.21, 10.54, 10.7], "O44": [2.3, 7.06, 1.43], "O45": [9.37, 5.84, 7.84], "O46": [1.03, 5.11, 5.94], "O47": [9.27, 8.24, 10.52], "O48": [0.05, 4.51, 2.79], "O49": [8.17, 2.11, 7.61], "O50": [3.13, 0.96, 8.37], "O51": [4.05, 9.06, 2.14], "O52": [7.53, 6.54, 10.31], "O53": [1.52, 9.93, 2.88], "O54": [2.13, 5.14, 3.78], "O55": [3.35, 3.11, 3.4], "O56": [2.87, 3.1, 7.06], "O57": [10.34, 6.9, 1.13], "O58": [4.72, 1.64, 1.7], "O59": [1.23, 2.74, 4.7], "O60": [5.44, 5.37, 10.97], "O61": [3.26, 9.29, 9.56], "O62": [6.61, 10.23, 1.36], "O63": [3.38, 4.55, 1.39], "O64": [5.05, 10.72, 10.9], "O65": [4.38, 2.5, 5.35], "O66": [4.72, 4.62, 8.47], "O67": [7.19, 1.25, 9.94], "O68": [7.52, 7.62, 1.45], "O69": [7.94, 5.13, 1.75], "O70": [11.21, 10.17, 6.13], "O71": [0.66, 6.06, 9.71], "O72": [6.82, 1.14, 3.43], "O73": [8.72, 3.01, 3.49], "O74": [9.09, 10.19, 8.16], "Ta75": [2.46, 8.34, 2.86], "Ta76": [4.45, 6.31, 12.17], "Ta77": [7.82, 4.61, 3.48], "Ta78": [5.12, 9.08, 9.89], "Ta79": [0.24, 5.82, 4.24], "Ta80": [0.33, 6.09, 7.58], "Ta81": [2.77, 3.79, 5.21], "Ta82": [5.98, 8.61, 1.94], "Ta83": [0.95, 6.64, -0.04], "Ta84": [8.39, 6.34, 6.15], "Ta85": [1.78, 3.88, 2.24], "Ta86": [0.42, 0.71, 1.55], "Ta87": [5.6, 1.16, 0.05], "Ta88": [11.29, 4.23, 10.46], "Ta89": [8.83, 1.56, -0.27], "Ta90": [9.37, 9.85, 6.15], "Ta91": [8.78, 6.74, 11.74], "Ta92": [8.68, 1.03, 3.46], "Ta93": [0.26, 1.14, 5.36], "Ta94": [10.26, 9.46, 9.58], "Ta95": [5.11, 2.06, 3.51], "Ta96": [3.45, 2.87, 8.94], "Ta97": [7.32, 11.47, 8.37], "Ta98": [3.45, 6.04, 8.92], "Ta99": [6.5, 5.53, 9.11], "Ta100": [6.09, 9.38, 5.7], "Ta101": [3.84, 0.93, 6.44], "Ta102": [4.97, 6.63, 4.59], "Ta103": [2.15, 10.82, 9.91], "Ta104": [9.28, 3.69, 7.79]}}, "gap_in_hse06_ev": 4.84, "gap_in_r2scan_ev": 3.73, "levels": [{"charges": "+2/+1", "above_valence_edge_in_hse06_ev": 4.02, "below_conduction_edge_in_hse06_ev": 0.83, "above_valence_edge_in_r2scan_ev": 3.22}, {"charges": "+1/0", "above_valence_edge_in_hse06_ev": 3.64, "below_conduction_edge_in_hse06_ev": 1.21, "above_valence_edge_in_r2scan_ev": 2.84}, {"charges": "0/−1", "above_valence_edge_in_hse06_ev": 4.39, "below_conduction_edge_in_hse06_ev": 0.45, "above_valence_edge_in_r2scan_ev": 3.56}, {"charges": "−1/−2", "above_valence_edge_in_hse06_ev": 4.77, "below_conduction_edge_in_hse06_ev": 0.07, "above_valence_edge_in_r2scan_ev": 3.84}, {"charges": "+2/0", "above_valence_edge_in_hse06_ev": 3.83, "below_conduction_edge_in_hse06_ev": 1.02, "above_valence_edge_in_r2scan_ev": 3.03}], "vertical_levels": [{"from_charge": "+2", "to_charge": "+1", "above_valence_edge_in_hse06_ev": 4.7, "below_conduction_edge_in_hse06_ev": 0.15}, {"from_charge": "+1", "to_charge": "+2", "above_valence_edge_in_hse06_ev": 2.83, "below_conduction_edge_in_hse06_ev": 2.01}, {"from_charge": "+1", "to_charge": "0", "above_valence_edge_in_hse06_ev": 4.7, "below_conduction_edge_in_hse06_ev": 0.15}, {"from_charge": "0", "to_charge": "+1", "above_valence_edge_in_hse06_ev": 1.99, "below_conduction_edge_in_hse06_ev": 2.85}, {"from_charge": "0", "to_charge": "−1", "above_valence_edge_in_hse06_ev": 4.95, "below_conduction_edge_in_hse06_ev": -0.1, "notes_on_hse06": ["Here it lies within the conduction band."]}, {"from_charge": "−1", "to_charge": "0", "above_valence_edge_in_hse06_ev": 3.73, "below_conduction_edge_in_hse06_ev": 1.11}, {"from_charge": "−2", "to_charge": "−1", "above_valence_edge_in_hse06_ev": 4.19, "below_conduction_edge_in_hse06_ev": 0.66}], "u_by_charge_in_hse06_ev": {"+1": -0.38, "0": 0.76, "−1": 0.37}, "neutral_formation_energy_as_first_relaxed_in_hse06_ev": 6.11, "neutral_formation_energy_as_first_relaxed_in_r2scan_ev": 6.28, "states_in_hse06": [{"charge": "+2", "unpaired_electrons": 0, "lowest_of_the_charges_tried_at_fermi_levels": "below 3.83 eV", "formation_energy_in_hse06_ev": -3.27, "formation_energy_in_r2scan_ev": -1.43, "correction_included_in_hse06_ev": 0.07, "O_atoms_that_moved_over_1.2_angstrom_and_may_have_moved_the_defect": 2, "unpaired_electrons_tried_in_either_method": [0], "starts": {"HSE06": 1, "r²SCAN": 8}, "largest_force_ev_per_angstrom": 0.024, "relaxed_positions_of_atoms_that_moved_over_0.15_angstrom": {"O2": [6.3, 9.62, 8.71], "O7": [4.68, 2.48, 10.27], "O8": [4.92, 7.09, 9.07], "O9": [4.9, 12.19, 5.19], "O10": [4.2, 4.95, 5.37], "O12": [7.26, 2.06, 0.45], "O13": [6.19, 8.81, 3.92], "O14": [2.36, 6.4, 7.46], "O15": [3.21, 6.63, 10.84], "O20": [6.08, 3.93, 3.26], "O21": [3.44, 7.58, 4.34], "O23": [0.74, 7.56, 3.62], "O29": [2.5, 4.27, 9.57], "O31": [5.24, 6.55, 2.53], "O32": [4.64, 9.83, 6.49], "O40": [9.94, 5.29, 10.85], "O42": [5.35, 7.42, 6.1], "O44": [2.2, 7.27, 1.45], "O53": [1.69, 10.07, 2.97], "O55": [3.33, 3.21, 3.58], "O56": [3.04, 2.97, 6.86], "O58": [4.71, 1.74, 1.54], "O60": [5.58, 5.19, 11.08], "O63": [3.41, 4.68, 1.57], "O65": [5.25, 1.66, 7.58], "O67": [6.99, 1.02, 9.82], "O69": [8.09, 5.14, 1.61], "O71": [1.1, 6.2, 9.59], "O72": [6.73, 1.28, 3.36], "Ta76": [4.64, 6.25, 12.17], "Ta77": [7.89, 4.71, 3.36], "Ta81": [2.5, 3.91, 5.27], "Ta83": [1.03, 6.77, -0.04], "Ta87": [5.62, 1.01, -0.05], "Ta95": [5.09, 2.36, 3.24], "Ta98": [3.29, 5.98, 8.99], "Ta100": [6.23, 9.04, 5.76], "Ta102": [4.96, 6.39, 4.57]}}, {"charge": "+1", "unpaired_electrons": 1, "carriers": "on or beside the defect", "formation_energy_in_hse06_ev": 0.74, "formation_energy_in_r2scan_ev": 1.79, "correction_included_in_hse06_ev": -0.03, "O_atoms_that_moved_over_1.2_angstrom_and_may_have_moved_the_defect": 2, "atoms_with_most_spin": [{"atom": "Ta101", "spin": 0.3, "from_where_the_vacancy_was_made_angstrom": 2.2, "bonds": "O at 1.87, O at 1.91, O at 1.92, O at 2.08, O at 2.12, O at 2.16 Å"}, {"atom": "Ta81", "spin": 0.28, "from_where_the_vacancy_was_made_angstrom": 4.3, "bonds": "O at 1.91, O at 1.96, O at 2.00, O at 2.01, O at 2.04, O at 2.10 Å"}], "unpaired_electrons_tried_in_either_method": [1], "starts": {"HSE06": 1, "r²SCAN": 19}, "largest_force_ev_per_angstrom": 0.022, "relaxed_positions_of_atoms_that_moved_over_0.15_angstrom": {"O1": [8.98, 1.16, 5.35], "O2": [6.18, 9.59, 8.57], "O4": [2.22, 11.33, 6.15], "O8": [4.91, 7.06, 9.08], "O9": [5.1, 12.36, 5.22], "O10": [4.22, 4.92, 5.34], "O12": [7.25, 2.03, 0.37], "O14": [2.36, 6.39, 7.48], "O15": [3.19, 6.61, 10.85], "O20": [6.1, 3.95, 3.21], "O21": [3.42, 7.55, 4.35], "O23": [0.75, 7.52, 3.64], "O27": [7.24, 10.61, 6.35], "O29": [2.49, 4.24, 9.61], "O32": [4.59, 10.01, 6.23], "O40": [9.92, 5.29, 10.85], "O42": [5.29, 7.43, 6.15], "O44": [2.18, 7.26, 1.45], "O53": [1.68, 10.05, 2.95], "O56": [2.99, 3.04, 6.97], "O58": [4.7, 1.68, 1.52], "O59": [1.08, 2.76, 4.64], "O60": [5.57, 5.18, 11.11], "O61": [3.21, 9.15, 9.47], "O63": [3.38, 4.68, 1.56], "O64": [4.95, 10.55, 10.9], "O65": [5.23, 1.71, 7.61], "O67": [6.93, 0.9, 9.78], "O69": [8.12, 5.14, 1.63], "O71": [1.08, 6.16, 9.6], "O72": [6.76, 1.27, 3.25], "Ta76": [4.62, 6.24, 12.18], "Ta77": [7.91, 4.71, 3.37], "Ta78": [5.02, 8.97, 9.86], "Ta81": [2.54, 3.83, 5.24], "Ta87": [5.6, 0.97, -0.06], "Ta95": [5.12, 2.37, 3.2], "Ta96": [3.48, 2.72, 8.92], "Ta97": [7.19, 11.48, 8.21], "Ta98": [3.28, 5.94, 9.01], "Ta100": [6.13, 9.07, 5.8], "Ta101": [3.65, 1.08, 6.34], "Ta102": [4.96, 6.4, 4.6]}}, {"charge": "0", "unpaired_electrons": 0, "carriers": "on or beside the defect", "lowest_of_the_charges_tried_at_fermi_levels": "above 3.83 eV and below 4.39 eV", "formation_energy_in_hse06_ev": 4.38, "formation_energy_in_r2scan_ev": 4.63, "O_atoms_that_moved_over_1.2_angstrom_and_may_have_moved_the_defect": 1, "other_minima": [{"uncorrected_energy_over_this_in_hse06_ev": 1.73, "unpaired_electrons": 0}], "unpaired_electrons_tried_in_either_method": [0, 2], "starts": {"HSE06": 2, "r²SCAN": 21}, "largest_force_ev_per_angstrom": 0.02, "relaxed_positions_of_atoms_that_moved_over_0.15_angstrom": {"O9": [5.13, 11.15, 4.98], "O20": [6.14, 3.63, 3.7], "O56": [3.09, 3.0, 6.95], "O65": [5.41, 1.69, 7.52]}}, {"charge": "−1", "unpaired_electrons": 1, "carriers": "on or beside the defect", "lowest_of_the_charges_tried_at_fermi_levels": "above 4.39 eV and below 4.77 eV", "formation_energy_in_hse06_ev": 8.77, "formation_energy_in_r2scan_ev": 8.18, "correction_included_in_hse06_ev": 0.12, "O_atoms_that_moved_over_1.2_angstrom_and_may_have_moved_the_defect": 1, "atoms_with_most_spin": [{"atom": "Ta81", "spin": 0.41, "from_where_the_vacancy_was_made_angstrom": 4.1, "bonds": "O at 1.96, O at 1.99, O at 1.99, O at 2.01, O at 2.10, O at 2.39 Å"}, {"atom": "Ta101", "spin": 0.15, "from_where_the_vacancy_was_made_angstrom": 2.2, "bonds": "O at 1.89, O at 2.01, O at 2.05, O at 2.10, O at 2.12, O at 2.13 Å"}], "unpaired_electrons_tried_in_either_method": [1], "starts": {"HSE06": 1, "r²SCAN": 25}, "largest_force_ev_per_angstrom": 0.035, "relaxed_positions_of_atoms_that_moved_over_0.15_angstrom": {"O9": [5.12, 11.17, 4.96], "O20": [6.16, 3.67, 3.68], "O32": [4.73, 9.92, 6.95], "O56": [3.1, 3.01, 6.98], "O65": [5.4, 1.7, 7.55], "Ta101": [3.79, 1.11, 6.33]}}, {"charge": "−2", "unpaired_electrons": 0, "carriers": "on or beside the defect", "lowest_of_the_charges_tried_at_fermi_levels": "above 4.77 eV", "formation_energy_in_hse06_ev": 13.54, "formation_energy_in_r2scan_ev": 12.03, "correction_included_in_hse06_ev": 0.33, "O_atoms_that_moved_over_1.2_angstrom_and_may_have_moved_the_defect": 1, "unpaired_electrons_tried_in_either_method": [0], "starts": {"HSE06": 1, "r²SCAN": 25}, "largest_force_ev_per_angstrom": 0.018, "relaxed_positions_of_atoms_that_moved_over_0.15_angstrom": {"O9": [5.13, 11.11, 4.96], "O10": [4.27, 5.13, 5.34], "O56": [3.15, 2.99, 6.96], "O65": [5.41, 1.69, 7.59], "Ta81": [2.96, 3.63, 5.12], "Ta101": [3.8, 1.12, 6.31]}}]}